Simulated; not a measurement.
{"material": "amorphous Zr₇₂Ni₂₂Mo₆", "nominal_atomic_percent": {"Mo": 6.0, "Ni": 22.0, "Zr": 72.0}, "how_its_cells_were_made": "The learned potential PET-MAD-S 1.6 cooled 6 melts of about 100 atoms (starting temperature 1800 to 2000 K) at 14 to 16 K/ps, with its pressure corrected to DFT's, to 45% of their starting temperature, and then to 300 K in a few ps. VASP, in r²SCAN at one k-point, without spin, then relaxed each glass's atoms and volume at 0 K. So fast a quench leaves more disorder than a real glass has, and the composition may really crystallise or unmix.", "cell": "Number 5 of 6. One cell's values scatter about the glass's.", "atoms_in_the_cell": {"Mo": 6, "Ni": 22, "Zr": 72}, "structure": {"method": "A learned potential's quench, relaxed in r²SCAN by VASP.", "cubic_cell_side_angstrom": 12.558, "positions_angstrom": {"Mo": [[2.66, 11.26, 0.27], [2.13, 3.96, 7.96], [2.0, 9.76, 4.44], [0.34, 10.38, 8.7], [4.21, 1.88, 9.56], [11.53, 2.58, 11.38]], "Ni": [[12.1, 0.95, 3.85], [7.43, 5.06, 6.93], [5.88, 5.29, 12.03], [8.36, 1.47, 6.1], [4.11, 6.51, 2.75], [5.86, 12.24, 0.52], [0.11, 5.77, 8.28], [11.41, 5.11, 12.54], [3.98, 1.91, 4.16], [9.07, 7.33, 9.89], [2.51, 6.18, 0.4], [11.19, 6.47, 4.74], [10.39, 9.87, 10.85], [0.39, 3.57, 3.24], [8.99, 11.83, 10.41], [8.75, 3.71, 2.71], [7.49, 8.71, 4.72], [10.94, 9.75, 1.03], [4.65, 7.2, 0.27], [4.71, 9.85, 9.39], [8.56, 6.25, 1.75], [4.79, 7.99, 7.1]], "Zr": [[1.0, 3.84, 0.5], [2.57, 6.85, 8.28], [4.81, 9.91, 4.72], [10.94, 5.46, 2.4], [2.67, 12.38, 5.0], [10.21, 10.01, 8.18], [8.18, 10.24, 0.21], [0.99, 2.29, 5.48], [8.67, 5.86, 4.58], [8.64, 1.37, 3.68], [12.05, 3.08, 8.21], [7.13, 11.2, 2.84], [0.33, 7.39, 0.51], [2.66, 8.25, 11.05], [0.24, 10.18, 11.79], [4.07, 11.7, 2.43], [1.4, 5.93, 2.91], [5.74, 1.94, 2.41], [6.05, 8.24, 2.31], [4.89, 5.0, 7.49], [10.37, 11.47, 3.03], [10.7, 3.44, 4.83], [5.08, 9.85, 12.13], [12.06, 7.94, 9.79], [0.98, 5.42, 10.59], [9.14, 8.58, 2.64], [5.43, 7.43, 9.62], [7.64, 9.55, 9.99], [3.83, 2.22, 6.73], [9.2, 3.34, 7.5], [6.56, 3.49, 5.13], [0.75, 11.31, 2.33], [7.81, 7.47, 7.51], [12.45, 10.91, 5.65], [5.84, 6.8, 5.1], [10.54, 5.0, 10.24], [7.58, 5.05, 9.71], [8.67, 11.15, 5.4], [11.14, 2.22, 1.78], [6.24, 2.86, 11.61], [2.1, 1.68, 2.44], [10.13, 7.64, 12.27], [8.21, 12.44, 8.07], [2.76, 11.54, 10.25], [7.24, 7.28, 12.22], [3.92, 4.76, 10.54], [3.85, 1.32, 12.34], [3.92, 4.18, 1.26], [10.05, 8.61, 5.53], [10.85, 0.63, 6.31], [6.0, 0.32, 5.25], [3.52, 4.44, 4.53], [8.84, 4.16, 0.15], [0.59, 0.62, 12.43], [6.54, 9.92, 7.11], [0.26, 8.19, 6.66], [12.26, 8.51, 3.4], [4.69, 12.13, 7.9], [2.78, 9.84, 7.35], [6.28, 12.44, 10.54], [6.49, 5.05, 2.23], [2.93, 7.44, 5.12], [2.85, 8.75, 1.82], [11.54, 0.1, 9.63], [6.45, 2.29, 8.26], [1.67, 2.4, 10.24], [10.42, 6.11, 7.37], [9.01, 2.05, 10.34], [0.6, 5.27, 5.79], [10.45, 12.23, 12.46], [8.04, 1.02, 0.67], [1.45, 0.42, 7.82]]}}, "density": {"method": "The volume that VASP's r²SCAN gave after the learned potential's quench.", "known_error": "Against 31 measured amorphous metals it was 3% high on average, and its root-mean-square error in a change was 9%.", "g_per_cm3": 7.07}, "resistivity": {"method": "Calculated by the Kubo–Greenwood formula, in r²SCAN without spin, by our plane-wave PAW DFT code, at 500 eV on a shifted 3×3×3 mesh. The formula's delta function is broadened to a half-width of 0.1 eV at 1/e of its height. The conductivity is averaged over the axes. The structure is VASP's relaxed one, with no thermal motion, so the temperature enters only by the Fermi function. Spin–orbit coupling, localisation beyond the cell, and a real sample's impurities, voids and surfaces are left out.", "known_error": "It narrowly missed our bar on 93 measured amorphous metals with under 40% of Mn, Fe and Co. It was about 10% low on average, and the root-mean-square error of the logarithm was 26% (32% among films), against 53% for one constant. By a split made afterwards, the 71 that are based on transition metals give 21% against 28%, with 83% of clearly different pairs in the right order, where our bar is 85%. All ten that measure over 300 µΩ cm came out at 0.4 to 0.7 of that. Only one of the 93 held nitrogen, and none was a boride or phosphide of an early transition metal.", "at_300_k_microohm_cm": 146.0, "at_other_broadenings_microohm_cm": {"0.05 eV": 142.0, "0.2 eV": 144.0, "0.4 eV": 141.0}, "notes_on_the_results": {"cautions": ["Among the checked alloys that were calculated at 100 to 200 µΩ cm, one constant did as well as this method (22%), so a small difference from another such alloy may not be real."]}}, "density_of_states": {"method": "Our sums over the same levels, in r²SCAN without spin, by our plane-wave PAW DFT code, each broadened by exp(−x²/s²) with s = 0.15 eV, and counting both spins.", "known_error": "It wasn't checked against measurements. A measured Sommerfeld coefficient is larger than the bare one, by the electrons' coupling to vibrations and spins.", "at_the_fermi_level_per_ev_and_atom": 1.1}, "run_times": ["r²SCAN ground state and Kubo–Greenwood sums in our DFT code (100 atoms): 484 s on 16 vCPUs (AMD EPYC)."]}